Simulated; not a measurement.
{"formula": "KH2PO4", "space_group": "P-1", "property": "band gap", "method": {"name": "HSE06, without phonons or spin–orbit coupling, but for the values that name the coupling", "program": "dft"}, "notes": ["Coordinates of k are in the reciprocal axes of the conventional cell."], "values": {"band_gap_eV": 7.12, "gap_type": "direct", "valence_top_at": "Γ", "conduction_bottom_at": "Γ", "least_direct_gap_eV": 7.12, "band_gap_with_spin_orbit_eV": 7.12}, "measured": ["Measured on KH2PO4 (tetragonal paraelectric, I-42d): band gap 7.6 eV.", "Measured on KH2PO4 (I-42d): band gap 7.0 eV (298 K).", "Measured on KH2PO4 (I-42d): band gap 6.95 eV (298 K).", "Measured on KH2PO4 (I-42d): optical gap 7.0 eV (approximate one-photon absorption edge)."], "structure": {"cell": {"a": 7.127, "b": 7.342, "c": 7.441, "alpha": 88.03, "beta": 86.87, "gamma": 87.86}, "sites": [["K", "2i", 0.0704, 0.3204, 0.6922], ["K", "2i", 0.3576, 0.252, 0.2044], ["H", "1a", 0, 0, 0], ["H", "1h", 0.5, 0.5, 0.5], ["H", "2i", 0.2715, 0.6287, 0.0058], ["H", "2i", 0.2812, 0.9161, 0.5165], ["H", "2i", 0.3535, 0.066, 0.7987], ["P", "2i", 0.1153, 0.7762, 0.7939], ["P", "2i", 0.4263, 0.7464, 0.3036], ["O", "2i", 0.0072, 0.6909, 0.6539], ["O", "2i", 0.0108, 0.1545, 0.0449], ["O", "2i", 0.239, 0.9311, 0.7147], ["O", "2i", 0.2529, 0.6201, 0.8735], ["O", "2i", 0.3052, 0.6192, 0.2126], ["O", "2i", 0.3111, 0.9159, 0.3796], ["O", "2i", 0.4324, 0.1684, 0.8433], ["O", "2i", 0.4635, 0.3455, 0.5441]], "relaxed_in": "r²SCAN", "starting_structure": "a calculated one from the Materials Project"}, "ground_state": {"method": "r²SCAN", "program": "dft", "energy_above_hull_meV_per_atom": 7, "band_gap_eV": 5.99, "magnetic_order": "none"}, "notes_on_the_results": {"notes": ["The valence bands are as high at a point near k = (0.19, −0.18, 0.27), to within 0.01 eV.", "Spin–orbit coupling doesn't change the gap in r²SCAN on this structure, and so is taken not to change HSE06's.", "The remaining notes are on the crystal's structure and ground state.", "The crystal lies 7 meV per atom above another structure of this formula, a measured one (COD 1008175) in space group Fdd2."], "on_the_method": {"known_error": "In our tests on 19 crystals other than halides to which it gave over 6 eV, HSE06 missed the measured gap, mostly an edge of absorption, by 0.65 eV on average, and was usually too narrow."}}, "run_times": {"this_property": ["HSE06 single point with band energies (32 atoms, 16 k-points, bands at 1 k-point): 26 s on 16 vCPUs (AMD EPYC).", "r²SCAN+SOC single point with band energies (32 atoms, 36 k-points, with a search for the band edges over many further k-points): 27 s on 16 vCPUs (AMD EPYC).", "Together these used 14 vCPU-minutes.", "Of these, the runs added for a study of the band edges with spin–orbit coupling (methods run: r²SCAN+SOC) used 7.2 vCPU-minutes.", "A calculation may also rest on runs that weren't added for it."]}}